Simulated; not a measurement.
{"formula": "NaNpO2(CO3)", "space_group": "Pmn2_1", "property": "surface energy and band edges", "of": {"face": "(0 1 0)", "termination": "NaO2, with O at 0.09 Å beneath it as cut"}, "method": {"name": "r²SCAN on a slab, with HSE06 for the band edges that are marked so", "program": "dft", "known_error": "Magnets with a gap are untested, and on ten faces of other crystals ionisation energies were on average 0.8 eV too low in r²SCAN and 0.4 eV off in HSE06, and up to 1.7 and 1.1 too low."}, "notes": ["The slab was started in the crystal's magnetic order, and no other was tried at the face.", "Its f electrons can settle in other orbitals than the crystal's, which isn't checked directly. In our tests that moved a metal's surface energy by about 0.1 J/m², and made an oxide's far too high.", "The band edges are the crystal's own, and leave out the face's states in the gap.", "The moments are sizes, for each element's outermost atoms, however deep those lie. Each is within a sphere whose radius is about 0.4 of its atom's shortest bond, so a change in that bond at the face changes the value by that alone.", "The cut breaks 7.7 Np–O (2.52 Å) and 3.9 Na–O (2.36 Å) bonds per nm², for the two new faces together.", "The slab's atoms weren't shaken in DFT, so any distortion that orders the orbitals at the face may have been missed. In our tests with a U on six faces whose ions have a choice of orbitals, shaking lowered two surface energies, by 12 and 23%.", "The slab is bare and stoichiometric. A learned potential (PET-OMat) chose its cut and starting positions, from which r²SCAN relaxed it, with its middle held. A reconstruction may have been missed.", "The remaining notes are on the crystal's structure and ground state.", "A partly filled 5f shell has several states in r²SCAN, and a calculation can end in one that is up to 0.1 eV per atom above the lowest, with another gap and another ranking of the magnetic orders.", "The ground state's moments on neptunium are the spins alone, without the orbital moments that spin–orbit coupling brings. The real moments on neptunium, and their order, may be quite different, or they may vanish.", "r²SCAN puts the filled 5f levels of neptunium too high and the empty ones too low, so the real gap may be much wider than r²SCAN's, as it was by 1.5 to 2 eV in our tests of three dioxides.", "r²SCAN can choose the wrong magnetic order, or give one to a crystal that really has none."], "caution": "The crystal's structure or ground state is in some doubt; see the notes after the results.", "structure": {"cell": {"a": 4.89, "b": 4.385, "c": 10.602}, "sites": [["Na", "2a", 0, 0.2786, 0], ["Np", "2a", 0, 0.7662, 0.2551], ["C", "2a", 0, 0.85, 0.7518], ["O", "2a", 0, 0.1387, 0.7801], ["O", "2a", 0, 0.742, 0.4267], ["O", "2a", 0, 0.7802, 0.0819], ["O", "4b", 0.2322, 0.723, 0.7382]], "relaxed_in": "r²SCAN", "starting_structure": "a calculated one from the Materials Project", "slab": {"atoms": 80, "thickness_A": 21.9, "surface_cell": {"a": 4.89, "b": 10.6, "gamma": 90.0}}}, "values": {"surface_energy_J_per_m2": 0.58, "ionisation_energy_eV": 4.11, "electron_affinity_eV": 2.37, "ionisation_energy_hse06_eV": 5.47, "electron_affinity_hse06_eV": 1.49, "gap_at_face_eV": 0.85, "filled_surface_states_above_valence_top_eV": 0.36, "empty_surface_states_below_conduction_bottom_eV": 0.54, "tensile_surface_stress_averaged_over_directions_N_per_m": -0.4, "outer_atoms_move_out_from_slab_middle_A": {"Na": 0.12, "O": -0.07}, "moment_within_spheres_of_topmost_atoms_μB": {"Np": 1.52}, "their_moment_within_spheres_in_the_crystal_μB": {"Np": 1.56}}, "ground_state": {"method": "r²SCAN", "program": "dft", "energy_above_hull_meV_per_atom": 0, "magnetic_order": "ferromagnetic", "kind_of_order_is_decided_in_this_method": false}, "notes_on_the_results": {"notes": ["The values leave out spin–orbit coupling, which takes the crystal's gap from 1.74 to 1.69 eV, and can move both band edges.", "The remaining notes are on the crystal's structure and ground state.", "The magnetic order is undecided, since the lowest states are too close to rank with confidence."]}, "run_times": {"this_property": ["The learned potential PET-OMat, first guess at the structure, which DFT may not use (16 atoms): 8 s on 4 vCPUs (AMD EPYC).", "The learned potential PET-OMat, screening and relaxations of candidate slabs, 5 runs (at most 96 atoms): from 91 s (1 face) to 7.7 min (13 faces) on 16 vCPUs (AMD EPYC), summing to 15 min.", "r²SCAN single point, 12 runs (spin-polarised): from 33 s (32 atoms, 48 k-points) to 36 min (96 atoms, 8 k-points, cell with vacuum) on 16 vCPUs, summing to 2.0 h.", "r²SCAN single point, 3 runs (16 atoms, spin-polarised): from 77 s (64 k-points) to 2.1 min (72 k-points) on 4 vCPUs (Intel Xeon), summing to 5.3 min.", "r²SCAN single point, 5 runs (spin-polarised, cell with vacuum): from 13 min (64 atoms, 8 k-points) to 2.7 h (96 atoms, 45 k-points) on 32 vCPUs, summing to 6.6 h.", "r²SCAN relaxation in a fixed cell, 6 runs (spin-polarised, cell with vacuum): from 6.2 min (48 atoms, 8 k-points, 8 steps) to 3.0 h (64 atoms, 6 k-points, 46 steps) on 16 vCPUs, summing to 6.1 h.", "r²SCAN single point with band energies, 2 runs (spin-polarised, cell with vacuum): 18 min (80 atoms, 18 k-points, bands at 18 k-points) and 31 min (96 atoms, 8 k-points, bands at 14 k-points) on 16 vCPUs.", "r²SCAN single point with band energies (16 atoms, 36 k-points, bands at 1 k-point, spin-polarised): 56 s on 4 vCPUs (Intel Xeon).", "r²SCAN single point with band energies (96 atoms, 8 k-points, bands at 14 k-points, spin-polarised, cell with vacuum): 22 min on 32 vCPUs (AMD EPYC).", "HSE06 single point with band energies, 2 runs (16 atoms, 36 k-points, bands at 1 k-point, spin-polarised): 2.6 to 3.7 min each on 16 vCPUs (Intel Xeon).", "PBEsol+U single point, 2 runs (16 atoms, 18 k-points, spin-polarised): 14 to 37 s each on 4 vCPUs (AMD EPYC).", "PBEsol+U search for the lowest filling of the orbitals (16 atoms, 18 k-points, spin-polarised, light settings): 80 s on 4 vCPUs (AMD EPYC).", "HSE06 single point (48 atoms, 8 k-points, spin-polarised, cell with vacuum): 91 min on 16 vCPUs (Intel Xeon).", "HSE06 single point, with its SCF unconverged (64 atoms, 4 k-points, spin-polarised, cell with vacuum): 26 min on 16 vCPUs (Intel Xeon).", "HSE06 single point, unfinished, 2 runs (64 atoms, 4 k-points, spin-polarised, cell with vacuum): 5.0 h each on 16 vCPUs (Intel Xeon).", "r²SCAN single point, with its SCF unconverged, 2 runs (96 atoms, 8 k-points, spin-polarised, cell with vacuum): 26 to 27 min each on 16 vCPUs (Intel Xeon).", "r²SCAN single point, with its SCF unconverged, 3 runs (96 atoms, 45 k-points, spin-polarised, cell with vacuum): 55 min to 2.1 h each on 32 vCPUs (AMD EPYC), summing to 4.1 h.", "r²SCAN single point, out of memory, 2 runs (96 atoms, 45 k-points, spin-polarised, cell with vacuum): 1 to 2 s each on 32 vCPUs (AMD EPYC).", "Together these used 708 vCPU-hours.", "These runs were for 7 cuts of its faces together."]}}